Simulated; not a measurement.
{"formula": "LaCuTeS", "space_group": "P2_1/c", "property": "point defect", "of": {"defect": "Te on S's site"}, "method": {"name": "r²SCAN supercell at one k-point, searched from several starting structures in PBEsol, corrected for its size, and set against HSE06's band edges", "program": "VASP 6.6.1, with our DFT code for the band edges and the permittivity, and pydefect 0.10.1 for the correction", "known_error": "This sort of defect wasn't checked systematically, but donors' levels deeper than 0.1 eV were 0.4 eV from measured ones on average, and anion vacancies' 0.6 eV; formation energies were 0.5 eV off for Schottky and Frenkel pairs, nearly all in halides, and a like calculation of neutral oxygen vacancies was 0.8 eV off."}, "notes": ["Charges from +2 to −2 were calculated, in a supercell of 48 atoms whose images lie 10.2 Å apart. There, at one mean-value k-point, away from Γ, VASP relaxed 14 defect structures with PBEsol, and then, with r²SCAN, the best at each charge that the defect held. A relaxation stops, often at its first step in the second functional, once it is predicted to gain under 4 meV more in the first or 8 meV in the second, and that gain is counted. One that runs out of steps may have up to 50 meV left. The size correction (after Kumagai and Oba) uses a static permittivity of 20 to 26 by axis.", "An electron that might trap itself beside it wasn't sought. Only the nearest neighbours are listed, so longer bonds may be left out.", "The remaining notes are on the crystal's structure and ground state.", "r²SCAN puts Cu's and Ag's filled d levels too high, so such a compound's gap is typically 0.6 to 1.1 eV too narrow, and can close.", "With spin–orbit coupling a gap in r²SCAN is usually too narrow, so it needn't be nearer the real one than the gap without."], "caution": "Some of these results are doubtful; see the notes after them.", "values": {"host_band_gap_eV": 1.07, "stable_charges": [0], "transition_levels": [], "formation_energy_with_fermi_level_at_valence_band_top_eV": {"0": 0.61}, "formation_energy_with_fermi_level_in_mid_gap_eV": 0.61, "growth_for_these_energies": {"favours_the_defect": "most", "chemical_potentials_from_elements_at_0_K_eV": {"Te": -0.22, "S": -1.36}, "in_equilibrium_with": ["elemental Cu", "solid Cu₇Te₄ from OQMD", "solid La₆Te₁₁ from our own calculations"]}, "opposite_growth": {"chemical_potentials_from_elements_at_0_K_eV": {"Te": -0.11, "S": -0.92}, "in_equilibrium_with": ["solid LaCuS₂ from our own calculations"], "adds_to_formation_energy_eV": 0.33}}, "structure": {"cell": {"a": 6.514, "b": 7.792, "c": 7.512, "beta": 94.69}, "sites": [["La", "4e", 0.1428, 0.0292, 0.2765], ["Cu", "4e", 0.4289, 0.6541, 0.4564], ["Te", "4e", 0.3805, 0.1088, 0.7228], ["S", "4e", 0.0948, 0.7277, 0.4999]], "relaxed_in": "r²SCAN", "starting_structure": "a measured one from the Crystallography Open Database"}, "ground_state": {"method": "r²SCAN", "program": "our DFT code", "energy_above_hull_meV_per_atom": 0, "magnetic_order": "none"}, "notes_on_the_results": {"notes": ["Aligned by the mean electrostatic potential, HSE06's valence-band top lies 0.37 eV below r²SCAN's, and its conduction-band bottom level with r²SCAN's, whose gap is 0.69 eV with the supercell's settings. These values leave out spin–orbit coupling, which narrows the ground state's gap by 0.14 eV. Unless it is said below, a deep level stays put while those edges move, so its depth changes by that edge's shift.", "The defect is neutral at every Fermi level, with no level in the gap.", "At a charge of 0, it has 1 Cu at 2.54 Å and 4 La at 3.06 to 3.20 Å, where S had 1 Cu at 2.30 Å and 4 La at 2.88 to 3.04 Å.", "Much of the conduction-band bottom lies on La, whose 4f levels r²SCAN misplaces, so the defect's levels are less sure than usual."]}, "run_times": {"this_property": ["Our DFT code, r²SCAN single point (16 atoms, 24 k-points): 17 s on 4 vCPUs (AMD EPYC).", "Our DFT code, HSE06 single point, 2 runs (16 atoms, 48 k-points): 2.9 min each on 32 vCPUs (AMD EPYC).", "Our DFT code, r²SCAN single point with band energies (16 atoms, 54 k-points, bands at 4 k-points): 23 s on 4 vCPUs (AMD EPYC).", "Our DFT code, r²SCAN DFPT Γ-point phonons, permittivity and Born charges with their ground state (16 atoms, 112 k-points, further k-points of its own for the field's response): 10 min on 16 vCPUs (AMD EPYC).", "pydefect, finite-size charge corrections, 11 runs: 2 to 3 s each on 4 vCPUs (AMD EPYC), summing to 32 s.", "Its runs, timed or not, include those on the perfect crystal, and any on an element, but not those behind its hull of competing phases."]}}